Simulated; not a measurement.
{"material": "amorphous SiO₂/largely crystalline HfO₂ with an oxide layer of 75% Li and 25% Ca", "family": "dipole layers between amorphous silica and largely crystalline hafnia", "design": {"dopant": "Li", "codopant": "Ca", "share": 25}, "added_cations_1e14_per_cm2": {"Ca": 1.81, "Li": 5.44}, "method": "Learned potentials made this structure. NEP89 quenched the two films, and PET-MAD relaxed them, and then, with every mass set to 25 u, melted the middle of the stack at 5000 K, held it at 3200 K for 4.5 ps, cooled it to 1400 K in 9 ps and then to 100 K, and relaxed it. r²SCAN at 500 eV (PAW, Γ point, dipole correction) then relaxed it for up to 12 steps, towards 0.12 eV/Å. Atoms tagged 0 stayed where the potentials put them, and those tagged 2 moved as one body. The undoped stacks' and crystalline oxides' values were calculated beforehand in the DFT code, with the same PAW files. A threshold shift is the vacuum step of a blank, which is the same stack with a layer of HfO₂, less this stack's.", "check_against_measurements": "This method missed its check: for six elements, differences between mean shifts were 0.32 V off, where 0.25 was allowed and predicting no change gives 0.44. That supports a large change's direction, and not its size. The other quantities are unchecked. No measured shift was compared for Ca. No measured shift was compared for Li.", "limits": "There is no silicon channel, gate metal or fixed charge, and the layer was put at the interface by hand. The potentials have no explicit long-range electrostatics. PET-MAD's energies favour large dipoles more than r²SCAN's do, so it probably exaggerates differences between layers. The slab's free faces can set its gap. The melt's height is fixed by an assumed volume for each oxide, which the added thickness mostly repeats.", "note": "This is one small glass. Its step scatters from glass to glass by 0.6 to 1.2 V, depending on the layer, so only the mean of many is a prediction. A state's shares are as the DFT code divides it among the atoms, and another division would give other shares.", "zero_of_the_shifts": "The blank only adds HfO₂ to HfO₂, which should shift nothing, yet its vacuum step lies 0.26 ± 0.05 V from that of the stack with no layer, for an unknown cause. So the zero of these shifts is unsure by about that much, and those from the blank were mostly more negative than the measured ones.", "threshold_shift_of_all_cells_V": {"mean": -0.872, "standard_error": 0.086, "cells": 127, "mean_from_the_stack_with_no_layer": -0.613}, "r2SCAN": {"vacuum_step_hafnia_less_silica_eV": -0.923, "slab_gap_eV": 3.848, "highest_filled_state_shares": {"Si": 0.0, "O": 0.94, "Hf": 0.05, "Li": 0.0, "Ca": 0.0}, "lowest_empty_state_shares": {"Si": 0.42, "O": 0.57, "Hf": 0.0, "Li": 0.01, "Ca": 0.0}, "threshold_shift_V": 0.071, "largest_force_left_eV_per_angstrom": 0.741, "dopants": {"Ca": {"effective_coordination_number": 4.97, "oxygen_bond_angstrom": 2.449, "share_of_its_oxygens_on_Si": 0.44, "share_of_its_oxygens_on_Hf": 0.78}, "Li": {"effective_coordination_number": 3.22, "oxygen_bond_angstrom": 1.941, "share_of_its_oxygens_on_Si": 0.62, "share_of_its_oxygens_on_Hf": 0.62}}, "Si_O_Si_bridges": 41, "oxygens_on_one_Si": 14, "O_O_bonds": 0}, "structure_from_the_learned_potentials": {"cell_angstrom": [10.5, 10.5, 28.0], "elements": "Si O Si O O O O O O Si O O O O Si Si O Si O Si O O O O Si O Si Si O O Si O O Si Si Si O O O Si O Si O O O Si Si Si Si O O O O O O O O O O O Si Si O O Si O O Si O O O O O O O Hf Hf O O Hf O O O Hf O O Hf O Hf O O Hf O Hf O O Hf Hf O O Hf O O Hf O O O O Hf Hf Hf O O O O O Hf O Hf O O O O O O O O Hf Hf O O O Hf Hf Hf O O O O O O Hf Hf O Li Li Ca Ca Li O Li O O O Li O Li", "tags": "0001010000110101000111100111100111110110010100100001100100011101111000111121211111212121212121111122121121212222111221222221121112212212122212221111111111111", "positions_angstrom": [[9.522, 5.212, 6.497], [1.116, 10.161, 7.708], [8.882, 2.516, 6.491], [1.942, 8.939, 11.385], [2.77, 6.05, 5.665], [7.954, 3.926, 12.14], [8.828, 3.955, 5.714], [6.67, 3.954, 9.063], [2.35, 8.626, 5.783], [1.227, 9.735, 6.118], [0.301, 7.794, 13.1], [0.508, 5.592, 14.544], [7.623, 1.512, 6.224], [4.601, 8.297, 10.132], [9.323, 7.994, 6.437], [3.379, 4.446, 9.286], [2.025, 3.406, 5.403], [4.542, 7.228, 8.948], [2.175, 1.933, 7.453], [2.83, 10.279, 11.139], [6.7, 9.941, 10.856], [0.713, 1.758, 9.531], [2.296, 1.001, 12.061], [5.944, 7.46, 8.129], [6.15, 8.318, 6.749], [4.308, 10.012, 11.881], [10.08, 6.389, 13.498], [9.029, 9.103, 8.857], [2.833, 0.233, 9.578], [8.635, 5.38, 7.865], [1.447, 2.0, 5.996], [8.372, 8.996, 12.596], [6.352, 2.177, 10.968], [7.377, 7.951, 13.408], [9.084, 4.477, 16.715], [9.486, 4.06, 11.663], [1.71, 0.561, 5.275], [4.278, 3.11, 9.569], [6.087, 7.874, 12.302], [3.375, 7.465, 6.233], [9.518, 6.581, 5.655], [6.756, 2.837, 12.41], [7.717, 8.217, 6.329], [4.322, 5.756, 9.566], [3.365, 7.484, 7.859], [2.111, 4.739, 6.379], [1.858, 8.193, 12.859], [8.258, 4.146, 8.84], [6.875, 0.624, 7.39], [3.033, 4.495, 7.674], [9.944, 7.774, 7.943], [6.595, 8.131, 14.755], [10.495, 2.88, 11.936], [5.924, 9.937, 6.842], [8.842, 2.826, 8.088], [9.476, 9.992, 10.269], [4.935, 7.755, 5.778], [0.576, 4.932, 6.877], [10.242, 9.147, 5.749], [8.157, 8.111, 9.846], [8.171, 9.268, 11.032], [5.808, 2.651, 9.522], [5.98, 1.523, 8.382], [10.16, 5.466, 12.146], [5.446, 9.004, 11.299], [9.309, 4.297, 10.043], [8.461, 6.716, 13.73], [1.67, 0.915, 8.606], [10.326, 1.927, 6.119], [8.086, 10.448, 8.235], [2.137, 4.32, 10.293], [2.867, 6.959, 13.065], [6.375, 6.538, 17.076], [4.318, 0.21, 15.193], [1.231, 4.834, 22.72], [1.27, 0.034, 17.336], [8.236, 6.279, 21.19], [3.189, 9.718, 17.885], [4.823, 1.462, 19.009], [6.429, 3.219, 15.036], [7.982, 4.419, 15.534], [1.148, 3.5, 18.744], [6.479, 2.443, 20.714], [10.01, 2.336, 18.556], [1.224, 2.391, 22.658], [10.276, 3.38, 16.461], [2.98, 3.686, 22.297], [8.095, 1.386, 19.088], [6.481, 3.693, 22.301], [1.302, 6.557, 19.081], [4.734, 10.085, 22.717], [9.889, 7.311, 18.513], [9.978, 7.686, 20.699], [2.802, 7.812, 18.491], [6.156, 2.019, 16.746], [0.872, 8.585, 17.615], [6.717, 7.795, 18.524], [4.736, 0.386, 17.184], [6.484, 10.413, 20.904], [8.237, 10.091, 22.715], [1.716, 3.065, 15.937], [2.984, 5.157, 20.905], [3.288, 7.06, 16.667], [4.613, 5.548, 17.161], [9.98, 10.412, 20.893], [5.21, 4.677, 15.531], [2.979, 2.436, 20.709], [8.368, 3.743, 18.045], [4.734, 1.028, 21.195], [9.984, 8.94, 22.283], [1.232, 1.025, 21.182], [9.973, 2.44, 20.703], [5.973, 9.5, 17.702], [4.933, 4.052, 18.579], [8.183, 6.405, 19.172], [8.232, 2.398, 22.666], [4.734, 6.276, 21.193], [9.939, 0.799, 17.292], [2.985, 8.938, 22.287], [6.494, 7.691, 20.708], [2.987, 7.685, 20.704], [2.986, 10.409, 20.896], [4.728, 4.837, 22.725], [2.332, 9.319, 13.949], [7.264, 1.912, 13.643], [1.233, 7.643, 22.652], [1.189, 0.989, 19.104], [3.062, 3.06, 18.714], [6.566, 2.715, 18.637], [8.244, 7.647, 22.665], [6.483, 5.164, 20.911], [4.616, 6.834, 18.991], [8.232, 1.032, 21.188], [1.233, 6.271, 21.186], [2.774, 0.813, 14.064], [4.727, 2.394, 22.67], [9.736, 5.934, 17.006], [4.739, 7.644, 22.663], [8.233, 4.842, 22.722], [9.983, 5.158, 20.901], [2.797, 4.397, 16.97], [6.489, 8.941, 22.293], [9.979, 3.687, 22.292], [1.235, 10.085, 22.707], [0.572, 3.63, 9.266], [8.292, 10.443, 17.728], [2.115, 4.825, 12.729], [4.29, 8.157, 14.691], [7.268, 6.361, 15.467], [2.533, 2.936, 14.172], [1.637, 2.494, 11.049], [2.893, 1.804, 17.158], [5.558, 3.598, 13.18], [1.376, 0.959, 15.453], [10.163, 1.246, 10.926], [8.513, 8.686, 18.134], [1.248, 6.218, 16.166]]}, "structure_after_r2SCAN": {"cell_angstrom": [10.5, 10.5, 28.0], "elements": "Si O Si O O O O O O Si O O O O Si Si O Si O Si O O O O Si O Si Si O O Si O O Si Si Si O O O Si O Si O O O Si Si Si Si O O O O O O O O O O O Si Si O O Si O O Si O O O O O O O Hf Hf O O Hf O O O Hf O O Hf O Hf O O Hf O Hf O O Hf Hf O O Hf O O Hf O O O O Hf Hf Hf O O O O O Hf O Hf O O O O O O O O Hf Hf O O O Hf Hf Hf O O O O O O Hf Hf O Li Li Ca Ca Li O Li O O O Li O Li", "tags": "0001010000110101000111100111100111110110010100100001100100011101111000111121211111212121212121111122121121212222111221222221121112212212122212221111111111111", "positions_angstrom": [[9.522, 5.212, 6.497], [1.116, 10.161, 7.708], [8.882, 2.516, 6.491], [1.842, 9.066, 11.48], [2.77, 6.05, 5.665], [7.699, 3.911, 12.252], [8.828, 3.955, 5.714], [6.67, 3.954, 9.063], [2.35, 8.626, 5.783], [1.227, 9.735, 6.118], [0.244, 7.666, 13.037], [-0.069, 5.654, 14.747], [7.623, 1.512, 6.224], [4.534, 8.32, 10.113], [9.323, 7.994, 6.437], [3.331, 4.464, 9.286], [2.025, 3.406, 5.403], [4.542, 7.228, 8.948], [2.175, 1.933, 7.453], [2.742, 10.39, 11.186], [6.619, 10.012, 10.742], [0.698, 1.775, 9.517], [2.154, 1.156, 12.01], [5.944, 7.46, 8.129], [6.15, 8.318, 6.749], [4.232, 10.104, 11.861], [9.816, 6.406, 13.455], [9.014, 9.087, 8.846], [2.815, 0.245, 9.598], [8.635, 5.38, 7.865], [1.447, 2.0, 5.996], [8.303, 9.203, 12.55], [6.073, 2.288, 11.039], [7.266, 8.192, 13.362], [7.914, 5.128, 16.624], [9.235, 3.945, 11.758], [1.71, 0.561, 5.275], [4.22, 3.123, 9.457], [6.047, 8.004, 12.239], [3.375, 7.465, 6.233], [9.518, 6.581, 5.655], [6.262, 3.152, 12.423], [7.717, 8.217, 6.329], [4.296, 5.768, 9.59], [3.365, 7.484, 7.859], [2.111, 4.739, 6.379], [1.678, 8.424, 13.003], [8.258, 4.146, 8.84], [6.875, 0.624, 7.39], [3.033, 4.495, 7.674], [9.944, 7.774, 7.943], [6.477, 8.588, 14.658], [10.114, 2.653, 11.999], [5.924, 9.937, 6.842], [8.842, 2.826, 8.088], [9.449, 9.984, 10.229], [4.935, 7.755, 5.778], [0.576, 4.932, 6.877], [10.242, 9.147, 5.749], [8.099, 8.127, 9.827], [8.085, 9.331, 10.973], [5.746, 2.677, 9.494], [5.98, 1.523, 8.382], [9.919, 5.319, 12.268], [5.359, 9.103, 11.249], [9.195, 4.238, 10.129], [8.255, 6.903, 13.619], [1.67, 0.915, 8.606], [10.326, 1.927, 6.119], [8.086, 10.448, 8.235], [2.093, 4.369, 10.286], [2.9, 7.452, 13.39], [4.968, 7.352, 16.684], [3.393, 0.969, 15.091], [-0.051, 5.599, 22.553], [0.04, 0.786, 17.107], [6.954, 7.044, 21.022], [1.938, 10.42, 17.705], [3.589, 2.176, 18.875], [5.331, 3.808, 14.943], [6.775, 5.076, 15.464], [-0.154, 4.345, 18.716], [5.198, 3.209, 20.547], [8.78, 3.055, 18.398], [-0.057, 3.156, 22.49], [9.097, 4.027, 16.413], [1.698, 4.452, 22.129], [6.842, 2.122, 18.928], [5.199, 4.459, 22.133], [-0.002, 7.291, 18.905], [3.452, 10.85, 22.549], [8.602, 8.086, 18.338], [8.696, 8.451, 20.532], [1.524, 8.521, 18.33], [4.996, 2.719, 16.655], [-0.406, 9.367, 17.523], [5.386, 8.454, 18.322], [3.474, 1.129, 17.106], [5.202, 11.178, 20.736], [6.955, 10.856, 22.547], [0.574, 3.757, 15.473], [1.702, 5.923, 20.737], [1.943, 7.61, 16.621], [3.322, 6.164, 16.887], [8.699, 11.178, 20.726], [3.876, 5.163, 15.2], [1.697, 3.202, 20.541], [7.141, 4.484, 17.952], [3.452, 1.793, 21.027], [8.702, 9.705, 22.115], [-0.05, 1.79, 21.014], [8.691, 3.205, 20.535], [4.653, 10.109, 17.348], [3.658, 4.758, 18.346], [6.865, 7.135, 18.964], [6.95, 3.163, 22.499], [3.452, 7.041, 21.026], [8.716, 1.493, 17.155], [1.704, 9.704, 22.119], [5.212, 8.457, 20.54], [1.706, 8.45, 20.537], [1.704, 11.174, 20.729], [3.446, 5.602, 22.557], [1.727, 9.702, 14.002], [6.216, 2.333, 13.842], [-0.048, 8.408, 22.485], [0.031, 1.829, 18.894], [1.66, 3.725, 18.508], [5.312, 3.477, 18.517], [6.962, 8.413, 22.498], [5.201, 5.929, 20.744], [3.391, 7.535, 18.814], [6.95, 1.797, 21.021], [-0.049, 7.036, 21.018], [1.807, 1.261, 13.967], [3.445, 3.159, 22.503], [8.44, 6.655, 16.812], [3.457, 8.409, 22.496], [6.952, 5.607, 22.554], [8.701, 5.923, 20.733], [1.527, 4.982, 16.77], [5.207, 9.706, 22.125], [8.698, 4.453, 22.125], [-0.047, 10.85, 22.54], [0.529, 3.7, 9.274], [7.066, 11.185, 17.534], [3.002, 5.218, 12.952], [4.159, 9.02, 14.858], [6.556, 7.102, 15.702], [1.859, 3.381, 14.002], [1.45, 2.695, 11.15], [1.624, 2.469, 16.927], [5.058, 4.245, 12.798], [0.202, 1.586, 15.158], [10.008, 1.243, 10.766], [7.171, 9.405, 17.953], [0.254, 6.508, 16.448]]}, "run_times": ["melt and quench of 2 cells with the learned potential PET-MAD, 64 runs (157 atoms): 1,968 to 5,883 s each on 4 vCPUs (AMD EPYC, Intel Xeon).", "r²SCAN relaxation, 127 runs (157 atoms): 94 to 970 s each on 16 vCPUs (AMD EPYC, Intel Xeon).", "HSE06 single point, 4 runs (157 atoms): 369 to 795 s each on 16 vCPUs (AMD EPYC, Intel Xeon)."]}